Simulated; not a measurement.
{"material": "amorphous Si₀.₇Nd₀.₃O₁.₈₅ on 4H-SiC", "family": "amorphous insulators on GaN and silicon carbide", "design": {"channel": "4H-SiC", "host": "Si", "guest": "Nd", "share": 0.3, "nitrogen": 0}, "what": "one cell of amorphous Si₀.₇Nd₀.₃O₁.₈₅", "formula": "Nd12O74Si28", "method": "Quenched from the melt with the learned potential PET-MAD, which also gave the vibrations, and relaxed with its cell in r²SCAN (our DFT code). The gap with vibrations is from one snapshot, so its difference from the gap at rest is noisy. A gap is at Γ. It passes over one filled level for every 20 anions, and up to as many empty ones that are spread over fewer than ten atoms. The optical permittivity is from r²SCAN in VASP.", "check_against_measurements": {"summary": "Barriers for holes were compared with 18 photoemission values from three groups, mostly of simple oxides on GaN. A change of insulator within one group's values was 0.63 eV off, against 1.03 eV for predicting no change, but among the metal oxides alone it was hardly better than predicting no change. Barriers for electrons failed the same check (1.6 eV off, no better than no change), and oxynitrides, the interface's own dipole and the other properties are unchecked.", "properties": {"barrier for holes": {"bar": "missed, with an error in a change of 0.63 eV, where 0.5 was allowed and predicting no change gives 1.03", "least_change_taken_as_resolved": "0.65 eV"}}, "failed": {"barrier for electrons": "an error in a change of 1.63 eV, against a bar of 0.50 and 1.60 for predicting no change"}}, "known_limit": "Against 12 measured cases on GaN and SiC, ten of this method's conduction edges were within about 0.8 eV, as often high as low. MgO's was about 3 eV too low, and that of an oxide of Al and Ti 1.5 eV too high. So a change in the barrier for electrons between insulators was no better than predicting none. Where our DFT code holds a lanthanide's 4f shell in the core, it uses pslibrary's PAW files with an added f projector. That projector was set by agreement with VASP, so a repeat in VASP isn't wholly independent.", "caveats": ["The learned potential treated Nd as La. DFT has Nd with its 4f shell in the core, so the edges leave out any 4f levels.", "By our own rule, a cell is partly crystallised if its cations' strongest Bragg peak is over half a perfect crystal's. Glassy ones have 0.15 to 0.4 of it, and some lie between.", "The hybrid's gaps of these glasses can miss those of real films by about 2 eV either way. Silica's is 9.9 eV against a measured 8.9 (Afanas'ev and Stesmans, 2000), and MgO's barriers on GaN are 2.3 eV for holes and 0.1 for electrons, against a measured 1.2 and 2.8 (Supardan and colleagues, 2019)."], "quench_ps": 14.1, "partly_crystallised": false, "density_g_cm3": 3.851, "optical_permittivity_zz": 2.765, "gap_ev": {"r2scan": 4.708, "hse06": 5.791, "dielectric_dependent_pbe0": 7.628, "dielectric_dependent_pbe0_with_vibrations": 7.502}, "cations": {"Nd": {"anions_around": 6.833, "median_bond_angstrom": 2.478}, "Si": {"anions_around": 4.0, "median_bond_angstrom": 1.625}}, "largest_force_left_ev_angstrom": 0.055, "structure_from_learned_potential": {"lattice_angstrom": [[11.909, 0.0, 0.0], [0.0, 11.909, 0.0], [0.0, 0.0, 11.909]], "sites_fractional": [["Si", 0.8479, 0.2923, 0.5426], ["Nd", 0.8129, 0.64, 0.3129], ["Nd", 0.1523, 0.1571, 0.3313], ["Nd", 0.1648, 0.6152, 0.0935], ["Si", 0.5178, 0.0007, 0.1479], ["O", 0.1225, 0.478, 0.559], ["O", 0.8433, 0.9677, 0.4908], ["O", 0.8129, 0.1671, 0.5873], ["Si", 0.8676, 0.7158, 0.0375], ["O", 0.8083, 0.4413, 0.8676], ["O", 0.6187, 0.2677, 0.974], ["O", 0.3334, 0.1921, 0.7604], ["Si", 0.6271, 0.3126, 0.1011], ["O", 0.9869, 0.2599, 0.223], ["O", 0.6111, 0.7921, 0.9098], ["O", 0.2771, 0.0328, 0.9516], ["O", 0.5112, 0.8947, 0.2329], ["O", 0.1938, 0.0876, 0.1611], ["O", 0.5784, 0.3975, 0.4313], ["Nd", 0.478, 0.1353, 0.8846], ["O", 0.1765, 0.9846, 0.6588], ["Si", 0.6458, 0.4449, 0.5341], ["Nd", 0.9158, 0.3862, 0.0531], ["Si", 0.7588, 0.1095, 0.1766], ["O", 0.9979, 0.0155, 0.9377], ["O", 0.0691, 0.4321, 0.7696], ["Si", 0.0207, 0.1434, 0.8969], ["O", 0.4855, 0.9757, 0.0204], ["O", 0.2294, 0.8075, 0.534], ["Nd", 0.3348, 0.846, 0.9811], ["O", 0.4052, 0.1546, 0.5356], ["Si", 0.8126, 0.6142, 0.6035], ["Si", 0.8819, 0.0483, 0.5925], ["O", 0.525, 0.9962, 0.4332], ["O", 0.2645, 0.6038, 0.7646], ["O", 0.4785, 0.7782, 0.411], ["O", 0.8902, 0.8595, 0.3058], ["Si", 0.5693, 0.5522, 0.1745], ["O", 0.8671, 0.855, 0.9992], ["Si", 0.9526, 0.3571, 0.3095], ["O", 0.7369, 0.3565, 0.5923], ["Si", 0.1888, 0.7188, 0.786], ["O", 0.9153, 0.225, 0.9105], ["Si", 0.3558, 0.5651, 0.8581], ["Si", 0.7598, 0.5659, 0.8494], ["O", 0.8647, 0.9855, 0.708], ["O", 0.7301, 0.5512, 0.5104], ["O", 0.7864, 0.0657, 0.3027], ["O", 0.3748, 0.3509, 0.6139], ["Si", 0.2292, 0.122, 0.0383], ["Si", 0.4027, 0.0255, 0.4878], ["O", 0.6885, 0.8676, 0.3645], ["O", 0.5478, 0.2859, 0.7492], ["O", 0.1795, 0.7298, 0.9213], ["O", 0.0872, 0.4338, 0.0258], ["O", 0.0423, 0.0088, 0.343], ["Si", 0.8, 0.9452, 0.3654], ["O", 0.0818, 0.7279, 0.708], ["O", 0.6366, 0.594, 0.2822], ["O", 0.7389, 0.2449, 0.158], ["O", 0.2933, 0.5182, 0.9677], ["O", 0.2322, 0.556, 0.3759], ["O", 0.5499, 0.6489, 0.0781], ["O", 0.3214, 0.2718, 0.2773], ["O", 0.6458, 0.4464, 0.1163], ["O", 0.3321, 0.2215, 0.0517], ["O", 0.4448, 0.5116, 0.2112], ["O", 0.4143, 0.4534, 0.8054], ["Si", 0.4769, 0.3901, 0.7019], ["Si", 0.2712, 0.8872, 0.6341], ["Si", 0.3955, 0.2192, 0.1783], ["O", 0.2812, 0.8219, 0.7548], ["O", 0.0131, 0.6071, 0.4152], ["O", 0.0739, 0.1487, 0.7715], ["O", 0.6428, 0.0517, 0.1416], ["O", 0.9861, 0.6658, 0.0742], ["O", 0.4305, 0.0905, 0.2016], ["Nd", 0.4001, 0.4338, 0.3705], ["Si", 0.9386, 0.9619, 0.0479], ["Si", 0.0231, 0.8965, 0.274], ["Si", 0.0216, 0.4482, 0.6467], ["O", 0.87, 0.3092, 0.4113], ["O", 0.301, 0.0042, 0.4016], ["O", 0.9256, 0.5431, 0.6296], ["O", 0.2837, 0.7659, 0.1411], ["O", 0.7493, 0.6196, 0.7232], ["O", 0.1007, 0.7965, 0.3165], ["O", 0.7798, 0.7, 0.1351], ["O", 0.074, 0.3947, 0.3663], ["O", 0.9568, 0.3298, 0.6137], ["O", 0.1979, 0.1984, 0.5893], ["Si", 0.3305, 0.2202, 0.6291], ["Nd", 0.0309, 0.7717, 0.5278], ["Nd", 0.7402, 0.9094, 0.8363], ["Si", 0.5658, 0.6718, 0.9462], ["O", 0.6555, 0.0763, 0.8299], ["O", 0.6307, 0.5657, 0.8925], ["O", 0.1246, 0.192, 0.976], ["O", 0.8931, 0.46, 0.2447], ["O", 0.5135, 0.2853, 0.1707], ["O", 0.8403, 0.7298, 0.5436], ["O", 0.8547, 0.0587, 0.0942], ["Nd", 0.1962, 0.3669, 0.885], ["Nd", 0.738, 0.2582, 0.8031], ["O", 0.5575, 0.4768, 0.6349], ["O", 0.4377, 0.6687, 0.8897], ["Nd", 0.2993, 0.7944, 0.3367], ["Si", 0.117, 0.1045, 0.6508], ["Si", 0.5518, 0.8785, 0.3654], ["Si", 0.1122, 0.5157, 0.426], ["O", 0.0115, 0.0873, 0.5668], ["O", 0.8305, 0.6618, 0.9165], ["O", 0.3879, 0.9508, 0.6043], ["O", 0.0256, 0.9148, 0.1383]]}, "structure_after_r2scan": {"lattice_angstrom": [[11.878, 0.383, 0.032], [0.383, 11.801, 0.127], [0.032, 0.127, 11.398]], "sites_fractional": [["Si", 0.844, 0.2942, 0.5468], ["Nd", 0.8242, 0.6477, 0.3007], ["Nd", 0.1476, 0.1511, 0.3263], ["Nd", 0.168, 0.623, 0.1311], ["Si", 0.5242, 0.9894, 0.1344], ["O", 0.1231, 0.4723, 0.549], ["O", 0.8335, 0.9832, 0.4963], ["O", 0.8169, 0.174, 0.6124], ["Si", 0.8706, 0.723, 0.0474], ["O", 0.8077, 0.4382, 0.854], ["O", 0.5923, 0.2684, 0.9715], ["O", 0.3175, 0.2313, 0.7752], ["Si", 0.6128, 0.3137, 0.1013], ["O", 0.9774, 0.2328, 0.2148], ["O", 0.6163, 0.7956, 0.8895], ["O", 0.281, 0.0464, 0.9281], ["O", 0.526, 0.893, 0.2355], ["O", 0.2055, 0.0796, 0.1516], ["O", 0.5826, 0.4104, 0.4286], ["Nd", 0.4755, 0.1374, 0.8783], ["O", 0.1833, 0.9993, 0.661], ["Si", 0.6437, 0.4616, 0.5346], ["Nd", 0.9254, 0.4008, 0.0347], ["Si", 0.7524, 0.0957, 0.1581], ["O", 0.0242, 0.0216, 0.9381], ["O", 0.0725, 0.4202, 0.7732], ["Si", 0.0213, 0.1544, 0.8948], ["O", 0.4751, 0.9615, 0.0098], ["O", 0.2217, 0.8094, 0.5358], ["Nd", 0.3163, 0.8548, 0.9777], ["O", 0.4138, 0.1466, 0.5744], ["Si", 0.8171, 0.6259, 0.6007], ["Si", 0.8906, 0.0512, 0.5977], ["O", 0.5333, 0.9915, 0.4495], ["O", 0.25, 0.601, 0.7873], ["O", 0.4712, 0.784, 0.4182], ["O", 0.9068, 0.8558, 0.3233], ["Si", 0.5712, 0.5623, 0.1765], ["O", 0.8963, 0.8462, 0.9715], ["Si", 0.9347, 0.3327, 0.2998], ["O", 0.736, 0.3682, 0.6007], ["Si", 0.1683, 0.7189, 0.806], ["O", 0.9064, 0.2282, 0.9169], ["Si", 0.3578, 0.5732, 0.8744], ["Si", 0.7626, 0.569, 0.8512], ["O", 0.8884, 0.9822, 0.717], ["O", 0.7264, 0.5672, 0.5165], ["O", 0.7737, 0.0482, 0.2903], ["O", 0.3718, 0.3634, 0.6011], ["Si", 0.2311, 0.1294, 0.0256], ["Si", 0.4109, 0.0243, 0.5095], ["O", 0.6962, 0.8527, 0.3789], ["O", 0.5426, 0.2861, 0.7385], ["O", 0.1592, 0.7357, 0.9454], ["O", 0.0964, 0.4523, 0.0413], ["O", 0.0944, 0.9709, 0.3443], ["Si", 0.7998, 0.9362, 0.3723], ["O", 0.0642, 0.7228, 0.7213], ["O", 0.654, 0.5962, 0.2755], ["O", 0.724, 0.2332, 0.1517], ["O", 0.3095, 0.529, 0.9966], ["O", 0.2155, 0.5075, 0.3373], ["O", 0.5527, 0.6627, 0.0748], ["O", 0.3099, 0.261, 0.2807], ["O", 0.6339, 0.4463, 0.1106], ["O", 0.3309, 0.2274, 0.0437], ["O", 0.4473, 0.5361, 0.2236], ["O", 0.4118, 0.4583, 0.8117], ["Si", 0.4715, 0.3989, 0.6973], ["Si", 0.2637, 0.8855, 0.6401], ["Si", 0.3916, 0.2174, 0.1773], ["O", 0.2588, 0.8185, 0.7672], ["O", 0.0013, 0.5731, 0.3885], ["O", 0.0615, 0.1631, 0.7605], ["O", 0.6451, 0.038, 0.1056], ["O", 0.9729, 0.6621, 0.1209], ["O", 0.4439, 0.0904, 0.1926], ["Nd", 0.4028, 0.4183, 0.3593], ["Si", 0.953, 0.9539, 0.0345], ["Si", 0.0376, 0.8729, 0.2776], ["Si", 0.0243, 0.4408, 0.6459], ["O", 0.8505, 0.2934, 0.4071], ["O", 0.3109, 0.0259, 0.4148], ["O", 0.9319, 0.547, 0.6272], ["O", 0.2848, 0.78, 0.1504], ["O", 0.7664, 0.6485, 0.7309], ["O", 0.1113, 0.7574, 0.3117], ["O", 0.7729, 0.7567, 0.1362], ["O", 0.0573, 0.3535, 0.3683], ["O", 0.9594, 0.3319, 0.6021], ["O", 0.1979, 0.2111, 0.5798], ["Si", 0.3235, 0.2368, 0.6351], ["Nd", 0.0521, 0.7115, 0.5245], ["Nd", 0.7471, 0.9112, 0.8306], ["Si", 0.5649, 0.6831, 0.9364], ["O", 0.656, 0.078, 0.8248], ["O", 0.6302, 0.5709, 0.8835], ["O", 0.1234, 0.2104, 0.97], ["O", 0.8817, 0.443, 0.2303], ["O", 0.4984, 0.2974, 0.1821], ["O", 0.8568, 0.7317, 0.5262], ["O", 0.8547, 0.0454, 0.076], ["Nd", 0.2125, 0.3862, 0.9], ["Nd", 0.7283, 0.2586, 0.8053], ["O", 0.549, 0.492, 0.6365], ["O", 0.433, 0.6826, 0.8849], ["Nd", 0.2958, 0.8401, 0.3376], ["Si", 0.1153, 0.1178, 0.6406], ["Si", 0.5573, 0.8725, 0.3753], ["Si", 0.1017, 0.4772, 0.4041], ["O", 0.0133, 0.0957, 0.5497], ["O", 0.8381, 0.631, 0.9477], ["O", 0.3885, 0.932, 0.6172], ["O", 0.0312, 0.9008, 0.1374]]}, "run_times": ["r²SCAN and HSE06 on the channel's crystal in our DFT code (8 atoms): 8 s on 16 vCPUs (Intel Xeon).", "melt, quench and vibrations of the glass with PET-MAD, 6 runs (114 atoms): 889 to 2,690 s each on 4 vCPUs (AMD EPYC, Intel Xeon).", "r²SCAN relaxation of the glass in our DFT code, 6 runs (114 atoms): 213 to 522 s each on 16 vCPUs (AMD EPYC, Intel Xeon).", "levels of the glass in our DFT code, once with HSE06 and twice with dielectric-dependent PBE0, 6 runs (114 atoms): 243 to 444 s each on 16 vCPUs (AMD EPYC, Intel Xeon).", "melt and quench of the insulator on the channel with PET-MAD, 10 runs (277 atoms): 1,425 to 2,249 s each on 16 vCPUs (AMD EPYC).", "r²SCAN relaxation of the stack in our DFT code, 10 runs (373 atoms): 254 to 602 s each on 16 vCPUs (Intel Xeon)."]}